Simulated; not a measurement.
{"formula": "Ba2PdScO6", "space_group": "Fm-3m", "property": "plasma frequency and Fermi velocity", "method": {"name": "r²SCAN", "program": "The DFT code and BoltzTraP2 26.3.1", "known_error": "In our tests on 28 metals, its plasma frequencies missed the measured ones by 13% in the median and were mostly too high, most of all in the magnets Fe and FeSn, at 1.7 and 2.6 times the measured."}, "notes": ["BoltzTraP2 interpolated the bands from 145 irreducible k-points. The sums over the Fermi surface are at 300 K, without spin–orbit coupling. The plasma frequency is Drude's, unscreened. All electrons are taken to have one mean free path λ, which isn't calculated. Correlations that make electrons heavier are left out.", "These are the figures of the magnetic order that is given, and can change much with that order.", "The remaining notes are on the crystal's structure and ground state.", "Without a U, r²SCAN can turn an insulating oxide or halide with moments into a metal.", "r²SCAN can give a metal moments that are too large, or that the real one lacks, and can choose the wrong order."], "caution": "The crystal's structure or ground state is in some doubt; see the notes after the results.", "structure": {"cell": {"a": 8.144}, "sites": [["Ba", "8c", 0.25, 0.25, 0.25], ["Pd", "4a", 0, 0, 0], ["Sc", "4b", 0.5, 0.5, 0.5], ["O", "24e", 0.2438, 0, 0]], "relaxed_in": "r²SCAN", "starting_structure": "a calculated one from the Alexandria database"}, "values": {"plasma_frequency_eV": 1.49, "rms_fermi_velocity_1e5_m_per_s": 1.55, "resistivity_times_mean_free_path_1e-16_ohm_m2": 35.4, "spin_polarisation_of_current_percent": -100}, "ground_state": {"method": "r²SCAN", "program": "dft", "energy_above_hull_meV_per_atom": 8, "magnetic_order": "ferromagnetic"}, "notes_on_the_results": {"notes": ["The mean plasma frequency is 0.02 eV for the majority spin and 1.49 eV for the minority spin, which add in squares. In these sums the two spins have 0.00 and 0.48 states per eV and atom. With one relaxation time, the current's spin polarisation is 100%, in favour of the minority spin.", "The remaining notes are on the crystal's structure and ground state.", "The Pd ions lie on a symmetry axis and, by a rough count from the net moment, may have their d level partly filled. Uniform strains that split it led to no clearly lower state, but no run started from a Jahn–Teller distortion that alternates from ion to ion. So r²SCAN could have missed a gap that needs such a distortion, or an order of the orbitals or charges."]}, "run_times": {"this_property": ["r²SCAN single point with band energies, 5 runs (10 atoms, 1,024 k-points, spin-polarised): from 11 s (bands at 72 k-points) to 22 s (bands at 320 k-points) on 16 vCPUs (AMD EPYC), summing to 79 s.", "BoltzTraP2, band interpolation and Boltzmann transport, 3 runs (10 atoms): from 6 s (9 bands, 29 irreducible k-points) to 6 s (10 bands, 145 irreducible k-points) on 4 vCPUs (AMD EPYC), summing to 18 s.", "Together these used 22 vCPU-minutes."]}}